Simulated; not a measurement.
{"formula": "Sr2Pt5Au5", "space_group": "Pmmm", "property": "Bader charges", "method": {"name": "r²SCAN, with Bader's analysis of the density", "program": "our DFT code", "known_error": "In our tests on over 100 crystals, our DFT code's and VASP's mean charges of an element differed by 0.01 e in the median, and by about 0.3 e at most, in perchlorates, where our DFT code's match a calculation with all the electrons."}, "notes": ["A Bader charge is not an oxidation state: in a salt it's usually smaller, and in an alloy it also counts how the atoms share the space.", "Our own script averages the atoms' charges, and gives any maximum of the density on a bond between two like atoms of a non-metal or metalloid to those atoms.", "Electrons between the atoms, as in an electride, count as an atom's unless the density has a maximum there.", "The values leave out spin–orbit coupling."], "values": {"mean_charges_e": {"Sr": 1.52, "Pt": -0.35, "Au": -0.26}, "mean_basin_volumes_Å3": {"Sr": 17.8, "Pt": 20.8, "Au": 19.8}}, "structure": {"cell": {"a": 4.508, "b": 5.507, "c": 9.613}, "sites": [["Sr", "1a", 0, 0, 0], ["Sr", "1g", 0, 0.5, 0.5], ["Pt", "1d", 0.5, 0, 0.5], ["Pt", "4v", 0.5, 0.251, 0.2542], ["Au", "1f", 0.5, 0.5, 0], ["Au", "2q", 0, 0, 0.3325], ["Au", "2r", 0, 0.5, 0.1747]], "relaxed_in": "r²SCAN", "starting_structure": "a calculated one from the Alexandria database"}, "ground_state": {"method": "r²SCAN", "program": "our DFT code", "energy_above_hull_meV_per_atom": 0, "magnetic_order": "none"}, "run_times": {"this_property": ["Our DFT code, r²SCAN single point with Bader charges (12 atoms, 378 k-points): 25 s on 16 vCPUs (Intel Xeon)."]}}